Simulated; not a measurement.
{"formula": "ScZrGa3", "space_group": "Cmcm", "property": "optical response and colour of a metal", "method": {"name": "r²SCAN", "program": "dft", "known_error": "In our tests on 21 metals, its reflectance near 633 nm missed the measured one by 4 percentage points in the median, but by 19 to 28 in copper, TiN and AuAl₂, and in an earlier test by 38 in VN."}, "notes": ["The spectrum is that of independent particles, without local fields or spin–orbit coupling. The free electrons' damping isn't calculated, but taken as 0.1 eV. The transitions between bands are smeared by 0.1 eV, and their lifetimes, which would smooth peaks and dips, are left out.", "A reflectance is a flat surface's at normal incidence, and the colour is that of its mirror reflection in daylight. They and ε are means over polarisations. The film is free-standing and has that mean ε, and the sunlight is AM1.5G. The sphere is far smaller than the wavelength, and a value for a range is a mean over photon energy.", "The lowest plasmon is taken as the first energy at which ε₁ rises through zero with an ε₂ under 2, or under 5 if that zero is sharp. The strongest peak of energy loss can lie far higher. Over 8 eV ε₁ often grazes zero, so the plasmon can be many eV wide, and another zero could have counted. Its energy hasn't been tested against measurement."], "structure": {"cell": {"a": 3.421, "b": 25.492, "c": 4.176}, "sites": [["Sc", "4c", 0, 0.0738, 0.25], ["Zr", "4c", 0, 0.7879, 0.25], ["Ga", "4c", 0, 0.38, 0.25], ["Ga", "4c", 0, 0.4756, 0.25], ["Ga", "4c", 0, 0.6759, 0.25]], "relaxed_in": "r²SCAN", "starting_structure": "a calculated one from the Alexandria database"}, "values": {"unscreened_plasma_energy_of_free_electrons_eV": 4.22, "least_unscreened_plasma_energy_over_polarisations_eV": 2.86, "polarisation_of_plasmon_and_onset": "along a", "lowest_plasmon_eV": 15.73, "interband_onset_eV": null, "reflectance_percent": {"450 nm": 49, "550 nm": 49, "633 nm": 49, "650 nm": 50}, "permittivity_at_633_nm": {"ε1": 6.4, "ε2": 17}, "interband_ε2": {"0.5 eV": 44, "0.75 eV": 27, "1 eV": 23, "1.25 eV": 20, "1.5 eV": 19, "2 eV": 17, "3 eV": 16, "5 eV": 13}, "colour_CIELAB": {"L*": 75, "a*": 0, "b*": 0, "C*": 0}, "sunlight_absorbed_by_an_opaque_piece_percent": 46, "daylight_through_a_10_nm_film_percent": 24, "width_of_hyperbolic_range_eV": 0.0, "absorption_of_a_small_sphere_in_water_um2_per_um3": {"400 to 700 nm": 13, "700 to 1350 nm": 5.6}, "mean_interband_ε2_from_800_to_2500_nm": 24}, "ground_state": {"method": "r²SCAN", "program": "dft", "energy_above_hull_meV_per_atom": 46, "magnetic_order": "none"}, "notes_on_the_results": {"notes": ["The free electrons' plasma energy is 4.22 eV (5.8 along a, 2.9 along b and 3.4 along c). The plasmon is given for light polarised along a, where the crystal conducts best. That polarisation's ε₁ first rises through zero at 2.19 eV, but with an ε₂ of 14 that is too damped to count as a plasmon. The lowest zero that is sharp, or has little loss, is the plasmon at 15.73 eV.", "For light polarised along a, the ε₂ of the transitions between bands is already over 1 at 0.3 eV, the lowest energy that is looked at, so no onset is given. A clear window, in which it stays under 1 just above the plasmon, is looked for only where the plasmon lies under 5 eV.", "At 633 nm, by axis, ε is −3.0 + 13i along a, 8.0 + 19i along b and 14 + 18i along c. Depending on the polarisation, it reflects 52% along a, 48% along b and 47% along c, a contrast of 5 points.", "The absorption of a small sphere of it in water has no strong, clear peak between 0.5 and 5 eV, but rises to 44 μm² per μm³ by 5 eV. The sphere's plasmon needs ε₁ near −3.5 and a small ε₂.", "From 0.89 eV to 2.18 eV, ε₁ is negative for one polarisation and positive for another, and that is the widest of several such stretches. But to count as hyperbolic it has to be larger in size than ε₂ in both, and no such range is 0.05 eV wide. Within that stretch it comes nearest at 1.60 eV, where ε is −12 + 19i along a, 11 + 19i along b and 11 + 15i along c."]}, "run_times": {"this_property": ["r²SCAN single point with independent-particle optics (10 atoms, 495 k-points, 138 bands, k·p interpolation between the k-points): 2.1 min on 4 vCPUs (AMD EPYC)."]}}